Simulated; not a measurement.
{"formula": "MnNi14Pt", "space_group": "Amm2", "property": "magnetocrystalline anisotropy and orbital moments", "method": {"name": "r²SCAN with spin–orbit coupling, in the projected form, by second variation, summed by tetrahedra", "program": "dft", "known_error": "On 20 ferromagnetic metals in our tests, given their measured structures and orders, it had the measured easy direction for 16 and the anisotropy constant within a factor of two for 10, but another order can reverse its sign. r²SCAN has no unique form for spins that can tilt. On 60 random magnets with small cells, in the DFT code but with smearing, older PAW data and coarser k-meshes, the spin–orbit part in its multicollinear form, which we trust less, differed from the projected form's by a median of 21%, and had the other sign for 6. In the projected form, second variation came within 10% of self-consistent runs for 56 of the 58 of those that had both."}, "notes": ["The anisotropy is for 0 K, and includes the dipolar energy. We haven't tested the orbital moments against measurements.", "An element's sites are numbered as they come in the structure.", "The remaining notes are on the crystal's structure and ground state.", "r²SCAN can give a metal moments that are too large, or that the real one lacks, and can choose the wrong order."], "caution": "Some of these results are doubtful; see the notes after them.", "structure": {"cell": {"a": 8.174, "b": 5.021, "c": 8.658}, "sites": [["Mn", "2a", 0, 0, 0], ["Ni", "2b", 0.5, 0, 0.1651], ["Ni", "2b", 0.5, 0, 0.6643], ["Ni", "4c", 0.2543, 0, 0.8311], ["Ni", "4c", 0.2544, 0, 0.3284], ["Ni", "4d", 0, 0.2508, 0.249], ["Ni", "4e", 0.5, 0.2519, 0.9132], ["Ni", "8f", 0.258, 0.247, 0.0821], ["Pt", "2a", 0, 0, 0.4983]], "relaxed_in": "r²SCAN", "starting_structure": "a calculated one from the Alexandria database"}, "values": {"anisotropy_constant_MJ_per_m3": 0.12, "anisotropy_energy_meV_per_magnetic_atom": 0.0091, "easy_axis": "c", "hard_axis": "b", "direction_is_clear_of_the_k_point_error": false, "spin_magnetisation_T": 0.95, "orbital_moments_μB": {"spins along c": {"Mn": 0.018, "Ni1": 0.042, "Ni2": 0.062, "Ni3": 0.054, "Ni4": 0.06, "Ni5": 0.045, "Ni6": 0.051, "Ni7": 0.048, "Pt": 0.056}, "spins along a": {"Mn": 0.018, "Ni1": 0.044, "Ni2": 0.052, "Ni3": 0.055, "Ni4": 0.06, "Ni5": 0.027, "Ni6": 0.053, "Ni7": 0.049, "Pt": 0.048}}}, "ground_state": {"method": "r²SCAN", "program": "dft", "energy_above_hull_meV_per_atom": 53, "magnetic_order": "ferromagnetic"}, "notes_on_the_results": {"notes": ["Spin–orbit coupling is added to the collinear state by second variation. In r²SCAN the spin moments within atomic spheres are Mn 3.58, Ni1 0.81, Ni2 0.84, Ni3 0.87, Ni4 0.86, Ni5 0.70, Ni6 0.84, Ni7 0.83, Pt 0.30 μB. The magnetic atoms are taken to be those of Mn, Ni1, Ni2, Ni3, Ni4, Ni5, Ni6 and Ni7.", "The easiest direction comes out as c. Spins along a cost 0.0091 meV per magnetic atom more, and along b, the hardest, 0.0509. The barrier between the first two is K = 0.123 MJ/m³, to within about 0.076 from the k-points and how they are summed. K is too near its error, so which direction is easier isn't settled.", "In meV per magnetic atom, the energy along a less that along c is made of +0.0009 from spin–orbit coupling in second variation with smearing, +0.0083 from removing the smearing and −0.0001 from the dipolar fields between the atoms (without a sample's shape). Half the change in each element's spin–orbit energy is Mn +0.0069, Ni +0.0175, Pt −0.0258. That splits what two elements cause together equally between them, and would add up to the first part if second order were exact. The shares leave out what removing the smearing adds, so they are at best a rough guide to which element causes the anisotropy.", "Orbital moments are means over a site's atoms, projected on orthogonalised (Löwdin) atomic orbitals, in second variation, and positive where parallel to the atom's spin.", "The anisotropy field 2|K|/M would be 0.327 T and the hardness 0.42, but no field, magnetic hardness or energy product is given as a value, since K's sign isn't settled.", "The elements' parts nearly cancel, so second variation may be far off a self-consistent result.", "The dipolar part is summed over the spin density of the run without spin–orbit coupling. It leaves out each atom's field on itself, taking an atom to be all the points that lie nearest to it.", "In its projected form, r²SCAN sees the spin density only along the direction that is being tested, so a tilt of the spins away from that direction has no exchange field.", "The finest k-mesh has 6,912 points. The directions' energies are summed on it by tetrahedra, which have no smearing but converge more slowly with the k-mesh. The density, the spin and orbital moments and the elements' shares have a Gaussian smearing of 0.1 eV. The PAW data and the cutoff, of 627 eV, are the defaults of the DFT code."]}, "run_times": {"this_property": ["r²SCAN single point (16 atoms, 256 k-points, spin-polarised): 83 s on 8 vCPUs (Intel Xeon).", "NumPy and SciPy, dipolar sum over the spin density: 5 s on 8 vCPUs (Intel Xeon).", "r²SCAN single point with force-theorem magnetic anisotropy, continued from the converged state, 2 runs (16 atoms, 256 k-points, spin-polarised): 11 min (2,048-point k-mesh for the non-self-consistent bands) and 25 min (6,912-point k-mesh for the non-self-consistent bands) on 8 vCPUs (Intel Xeon).", "Together these used 4.9 vCPU-hours."]}}